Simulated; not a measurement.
{"formula": "Cs3KCr2Br9", "space_group": "P-3m1", "property": "electric field gradients and quadrupole couplings", "method": {"name": "r²SCAN+U+rVV10 (U = 1 eV on Cr)", "program": "dft", "known_error": "In our tests on 74 crystals, none a known magnet or with a U, 83 quadrupole couplings lay typically 10% from the measured ones, but small ones can be far off, and in four salts with nearly degenerate d orbitals Fe's Mössbauer splittings were mostly 1.6 to 3 times too large."}, "notes": ["The gradients are for atoms at rest. Vzz is the tensor's principal value of largest size. A coupling is the size of eQVzz/h, for the isotope's tabulated quadrupole moment Q (Stone, IAEA, INDC(NDS)-0833, 2021). A site's number counts its element's sites in the structure's order.", "The remaining notes are on the crystal's structure and ground state.", "In our tests on five chlorides and bromides, the gap in r²SCAN with a U was up to 1.5 eV too narrow.", "r²SCAN+U+rVV10 can choose the wrong magnetic order, or give one to a crystal that really has none."], "caution": "The crystal's structure or ground state is in some doubt; see the notes after the results.", "structure": {"cell": {"a": 7.672, "c": 9.673}, "sites": [["Cs", "1a", 0, 0, 0], ["Cs", "2d", "1/3", "2/3", 0.3332], ["K", "1b", 0, 0, 0.5], ["Cr", "2d", "1/3", "2/3", 0.845], ["Br", "3e", 0.5, 0, 0], ["Br", "6i", 0.1779, 0.8221, 0.6961]], "relaxed_in": "r²SCAN+U+rVV10 (U = 1 eV on Cr)", "starting_structure": "a calculated one from the Alexandria database"}, "values": {"sites": {"Cs1": {"Vzz_1e21_V_per_m2": -1.13, "asymmetry": 0.49, "isotope": "133Cs", "quadrupole_coupling_size_MHz": 0.094, "highest_NQR_line_MHz": 0.02}, "Cs2": {"Vzz_1e21_V_per_m2": 1.64, "asymmetry": 0.59, "isotope": "133Cs", "quadrupole_coupling_size_MHz": 0.136, "highest_NQR_line_MHz": 0.028}, "K": {"Vzz_1e21_V_per_m2": -0.84, "asymmetry": 0.31, "isotope": "39K", "quadrupole_coupling_size_MHz": 1.23, "highest_NQR_line_MHz": 0.626}, "Cr": {"Vzz_1e21_V_per_m2": -5.55, "asymmetry": 0.03, "isotope": "53Cr", "quadrupole_coupling_size_MHz": 20.1, "highest_NQR_line_MHz": 10.1}, "Br1": {"Vzz_1e21_V_per_m2": 34.2, "asymmetry": 0.02, "Vzz_axis": "towards a neighbouring Cr", "isotope": "79Br", "quadrupole_coupling_size_MHz": 255, "highest_NQR_line_MHz": 128}, "Br2": {"Vzz_1e21_V_per_m2": 23.9, "asymmetry": 0.02, "Vzz_axis": "towards a neighbouring Cr", "isotope": "79Br", "quadrupole_coupling_size_MHz": 178, "highest_NQR_line_MHz": 89.2}}}, "ground_state": {"method": "r²SCAN+U+rVV10", "program": "dft", "energy_above_hull_meV_per_atom": 45, "magnetic_order": "ferromagnetic", "kind_of_order_is_decided_in_this_method": false}, "notes_on_the_results": {"notes": ["By Löwdin's projections, Br1's p orbital along the axis of Vzz holds 1.66 electrons, and the two across it 1.88 each on average; Br2's p orbital along the axis of Vzz holds 1.70 electrons, and the two across it 1.88 each on average. These counts move charge from anions to cations, so they compare only between sites with like neighbours, and to about 0.03 electron. In our tests such counts followed large changes of a gradient, but not always those of about 10%.", "The gradients are those of the magnetic state, whose order, uneven filling of the orbitals or slight distortion can give a site a gradient or an asymmetry that the structure's symmetry forbids. Where it makes a site's atoms differ, the largest is given. Vzz runs from +31.7 to +34.2 at Br1 and from +17.2 to +23.9 at Br2. An NQR line leaves out the hyperfine field of that order, which would split it.", "The remaining notes are on the crystal's structure and ground state.", "The magnetic order is undecided, since an order that lay near or below parallel spins in rougher runs has no final run on this structure.", "A distortion to a lower symmetry strains the crystal by up to 1.1% and shifts atoms by up to 0.04 Å, which is averaged out in the structure that is given.", "The electrons with a U may settle in several states, and this is the lowest that a search found in this cell."]}, "run_times": {"this_property": ["r²SCAN+U+rVV10 single point with electric field gradients (30 atoms, 128 k-points, spin-polarised): 6.1 min on 16 vCPUs (Intel Xeon).", "r²SCAN+U+rVV10 single point (30 atoms, 128 k-points, spin-polarised): 5.1 min on 32 vCPUs (Intel Xeon).", "Together these used 4.3 vCPU-hours."]}}